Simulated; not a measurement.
{"formula": "CoRhGaAl", "space_group": "F-43m", "property": "magnetic moments under pressure", "method": {"name": "r²SCAN, from cells of slightly less and more volume with the shape and atoms relaxed, at 0 K", "program": "dft", "known_error": "In our tests of r²SCAN on three strongly magnetic metals, the net moment's fall with pressure was within 12% of the measured one in two of them, but three times too small in YFe₂, and in 29 crystals whose d ln m/d ln V was 1 or more, another meta-GGA found no magnetic order in half, and typically differed by a factor of two in the rest."}, "notes": ["The remaining notes are on the crystal's structure and ground state.", "r²SCAN puts the magnetic metals Cr, Fe and Co too low in energy beside many of their compounds, so one that has been made can seem unstable, most of all where that element is among its competing phases.", "r²SCAN can give a metal moments that are too large, or that the real one lacks, and can choose the wrong order."], "values": {"log_moment_slope_with_log_volume": 2.3, "hydrostatic_bulk_modulus_GPa": 186}, "structure": {"cell": {"a": 5.867}, "sites": [["Co", "4a", 0, 0, 0], ["Rh", "4b", 0.5, 0.5, 0.5], ["Ga", "4c", 0.25, 0.25, 0.25], ["Al", "4d", 0.75, 0.75, 0.75]], "relaxed_in": "r²SCAN", "starting_structure": "a calculated one from the Alexandria database"}, "ground_state": {"method": "r²SCAN", "program": "dft", "energy_above_hull_meV_per_atom": 39, "magnetic_order": "antiferromagnetic"}, "notes_on_the_results": {"notes": ["With 2% less and more volume (steps of 0.02 in ln V), and the shape and atoms relaxed, in the same magnetic order, the pressure changes by +3.91 and −3.55 GPa, which is a bulk modulus of 186 GPa.", "The integral of the spin density's size, which is 0.36 μB per atom, changes by −4.64% when squeezed and by +4.57% when stretched, so d ln m/d ln V is 2.30."]}, "run_times": {"this_property": ["r²SCAN relaxation in a fixed cell, 5 runs (8 atoms, 864 k-points, spin-polarised, 1 step): 9 to 20 s each on 16 vCPUs, summing to 62 s."]}}